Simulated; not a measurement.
{"formula": "Zr5ZnSn3", "space_group": "P6_3/mcm", "property": "Bader charges", "method": {"name": "r²SCAN, with Bader's analysis of the density", "program": "our DFT code", "known_error": "In our tests on over 100 crystals, our DFT code's and VASP's mean charges of an element differed by 0.01 e in the median, and by about 0.3 e at most, in perchlorates, where our DFT code's match a calculation with all the electrons."}, "notes": ["Sites are numbered by element in the order of the structure's list, and are given only where an element's atoms differ by 0.05 e or more.", "A Bader charge is not an oxidation state: in a salt it's usually smaller, and in an alloy it also counts how the atoms share the space.", "Our own script averages the atoms' charges, and gives any maximum of the density on a bond between two like atoms of a non-metal or metalloid to those atoms.", "Electrons between the atoms, as in an electride, count as an atom's unless the density has a maximum there.", "The values leave out spin–orbit coupling."], "values": {"mean_charges_e": {"Zr": 1.15, "Zn": -1.06, "Sn": -1.56}, "charges_of_unlike_sites_e": {"Zr1": 0.97, "Zr2": 1.27}, "mean_basin_volumes_Å3": {"Zr": 16.9, "Zn": 19.4, "Sn": 29.3}}, "structure": {"cell": {"a": 8.674, "c": 5.889}, "sites": [["Zr", "4d", "1/3", "2/3", 0], ["Zr", "6g", 0.2663, 0, 0.25], ["Zn", "2b", 0, 0, 0], ["Sn", "6g", 0.6148, 0, 0.25]], "relaxed_in": "r²SCAN", "starting_structure": "a calculated one from the Materials Project"}, "ground_state": {"method": "r²SCAN", "program": "our DFT code", "energy_above_hull_meV_per_atom": 0, "magnetic_order": "none"}, "run_times": {"this_property": ["Our DFT code, r²SCAN single point with Bader charges (18 atoms, 324 k-points): 22 s on 16 vCPUs (AMD EPYC)."]}}